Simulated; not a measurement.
{"formula": "ZrAs2O7", "space_group": "C2/c", "property": "Seebeck coefficient against doping and temperature", "of": {"carriers": "electrons"}, "method": {"name": "Boltzmann equation at a constant relaxation time, on HSE06's bands with spin–orbit coupling, as our own script fitted them to its levels and r²SCAN's", "program": "The DFT code and BoltzTraP2 26.3.1", "known_error": "In our only tests with gaps over 1 eV in r²SCAN, on three oxides and TiCoSb, whose gaps reach 2.2 eV, it fell short of all 14 measured coefficients, typically by a third. Our checks add no k-points between the lines that a note describes, so a value can occasionally be off by several times what they show, above all where many bands cross near an edge, as in a supercell."}, "notes": ["Each mass is that of one parabolic band with as many electrons and the same conductivity or Seebeck coefficient.", "The values without an axis are for grains of all orientations side by side. In so low a symmetry the axes are the conductivity's principal ones, which are found anew at each doping and temperature.", "While one sign of carrier conducts, the coefficient depends on how the relaxation time changes with energy, and not on its length. The second set of values has scattering in proportion to the density of states, which in doped crystals missed measurements by more, nearly always falling short, and sometimes had the wrong sign.", "The highest power factor is sought among the dopings of 10¹⁷ to 10²¹ per cm³ that give the coefficient the carriers' own sign, and leave the Fermi level within 0.5 eV of the gap.", "Doping only moves the Fermi level in the static crystal's bands, which is crude at 10²¹ per cm³. Phonon drag and polarons are left out, and whether the crystal can be so doped or so heated isn't calculated.", "The remaining notes are on the crystal's structure and ground state.", "The gap in r²SCAN is typically 20 to 30% too narrow, by our tests."], "values": {"net_doping_per_cm3": [1e+18, 1e+19, 1e+20, 1e+21], "seebeck_coefficient_microvolt_per_K": {"300 K": [-553, -359, -186, -59], "600 K": [-664, -466, -273, -102], "900 K": [-714, -516, -319, -133]}, "seebeck_coefficient_with_scattering_by_density_of_states_microvolt_per_K": {"300 K": [-447, -255, -105, -18], "600 K": [-573, -376, -192, -48], "900 K": [-639, -441, -248, -77]}, "seebeck_coefficient_by_axis_microvolt_per_K": {"best conducting": {"300 K": [-551, -357, -186, -64], "600 K": [-668, -470, -278, -113], "900 K": [-723, -524, -328, -145]}, "second": {"300 K": [-558, -363, -189, -54], "600 K": [-664, -466, -272, -92], "900 K": [-709, -510, -313, -123]}, "third": {"300 K": [-551, -357, -184, -53], "600 K": [-655, -458, -264, -84], "900 K": [-698, -500, -303, -110]}}, "conductivity_over_relaxation_time_1e18_per_ohm_m_s": {"300 K": [0.033, 0.33, 3.2, 26], "600 K": [0.028, 0.28, 2.8, 23], "900 K": [0.023, 0.23, 2.3, 19]}, "conductivity_over_relaxation_time_by_axis_1e18_per_ohm_m_s": {"best conducting": {"300 K": [0.048, 0.48, 4.6, 39], "600 K": [0.042, 0.42, 4.1, 35], "900 K": [0.035, 0.35, 3.5, 30]}, "second": {"300 K": [0.03, 0.3, 3.0, 25], "600 K": [0.027, 0.27, 2.6, 21], "900 K": [0.022, 0.22, 2.1, 17]}, "third": {"300 K": [0.02, 0.2, 1.9, 15], "600 K": [0.017, 0.17, 1.6, 12], "900 K": [0.013, 0.13, 1.3, 9.8]}}, "fermi_level_above_the_conduction_band_bottom_eV": {"300 K": [-0.09, -0.03, 0.05, 0.19], "600 K": [-0.25, -0.13, -0.01, 0.17], "900 K": [-0.45, -0.27, -0.09, 0.13]}, "conductivity_mass_in_electron_masses": {"300 K": [0.86, 0.87, 0.89, 1.1], "600 K": [0.99, 1.0, 1.0, 1.2], "900 K": [1.2, 1.2, 1.2, 1.5]}, "seebeck_mass_in_electron_masses": {"300 K": [1.6, 1.6, 1.8, 2.0], "600 K": [1.9, 1.9, 1.9, 1.8], "900 K": [1.8, 1.8, 1.8, 1.7]}, "highest_power_factor_over_relaxation_time_1e10_W_per_m_K2_s": {"300 K": 13, "600 K": 29, "900 K": 37}, "doping_at_that_power_factor_per_cm3": {"300 K": 3e+20, "600 K": 4e+20, "900 K": 5e+20}, "seebeck_coefficient_at_that_power_factor_microvolt_per_K": {"300 K": -119, "600 K": -161, "900 K": -180}, "gap_of_these_bands_eV": 6.0}, "structure": {"cell": {"a": 7.156, "b": 8.314, "c": 9.847, "beta": 103.07}, "sites": [["Zr", "4a", 0, 0, 0], ["As", "8f", 0.1892, 0.3633, 0.2017], ["O", "4e", 0, 0.4651, 0.25], ["O", "8f", 0.1042, 0.1884, 0.1319], ["O", "8f", 0.1446, 0.1599, 0.6508], ["O", "8f", 0.2411, 0.0184, 0.9135]], "relaxed_in": "r²SCAN", "starting_structure": "a guess, made by putting other elements into another crystal's structure, and relaxing or resizing it with learned potentials"}, "ground_state": {"method": "r²SCAN", "program": "dft", "energy_above_hull_meV_per_atom": 0, "magnetic_order": "none"}, "notes_on_the_results": {"notes": ["The bands are r²SCAN's, corrected by a fit to HSE06's own levels at 38 k-points. Near the edges the fit misses a point that is left out of it by about 2 meV, on average.", "The bands have a gap of 6.00 eV, against a gap of 4.74 eV in r²SCAN with spin–orbit coupling.", "Within 0.3 eV of their bottom, the conduction bands have minima at the zone-boundary point k = (0, 1, 0) (one valley), at the zone-boundary point k = (0.5, 0.5, 0) (2 valleys, 0.04 eV higher) and at Γ (one valley, 0.09 eV higher). Here k is in the reciprocal axes of the conventional cell. Valleys with a barrier of under 15 meV between them count as one. Where two bands cross, the interpolation can make the crossing look like a valley.", "The sums count the calculated bands' states within 1.2 eV of the band edges, with BoltzTraP2's limit on the Fermi function's argument (fd._FD_XMAX) set to 60. For the second set, our script finds the mean squared velocity at each energy in bins of 0.005 meV, on up to eight randomly shifted k-meshes.", "BoltzTraP2 interpolated the bands from 610 k-points that symmetry leaves distinct, and misses further points near the edges by about 1 meV. The crystal's lattice planes lie up to 9.6 Å apart, so each k-point near a band edge was put on a line of 12 across the zone, at right angles to those planes. As a check, the sums were repeated with lines of half as many, and with a Fourier series that is smoother from one line to the next, each time with other random shifts. That changes the given tables of Seebeck coefficients and conductivities by 4% or less, with a coefficient's size taken as at least 86 μV/K and at most 500."]}, "run_times": {"this_property": ["r²SCAN+SOC single point with band energies, 6 runs (20 atoms, 45 k-points): from 7 s (bands at 5 k-points) to 71 s (bands at 62 k-points) on 16 vCPUs, summing to 3.5 min.", "Gaussian-process model of a hybrid's correction to the bands, 3 runs: 1 s each on 4 vCPUs (AMD EPYC), summing to 3 s.", "HSE06+SOC single point with band energies, 3 runs (20 atoms, 18 k-points, light settings): from 65 s to 95 s (both of those: bands at 9 k-points) on 32 vCPUs (Intel Xeon), summing to 3.8 min.", "r²SCAN+SOC single point with band energies, 5 runs (20 atoms, 45 k-points): from 46 s (bands at 83 k-points) to 99 s (bands at 84 k-points) on 16 vCPUs (Intel Xeon), summing to 6.0 min.", "BoltzTraP2, band interpolation and Boltzmann transport, 3 runs (20 atoms, 22 bands): from 44 s to 50 s (both of those: 610 irreducible k-points) on 4 vCPUs (AMD EPYC), summing to 2.3 min.", "BoltzTraP2, band interpolation and search for valleys (20 atoms, 22 bands, 197 irreducible k-points): 3 s on 4 vCPUs (AMD EPYC).", "Together these used 4.8 vCPU-hours."]}}